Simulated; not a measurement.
{"formula": "LaPaN2Te", "space_group": "I4mm", "property": "Bader charges", "method": {"name": "r²SCAN, with Bader's analysis of the density", "program": "our DFT code", "known_error": "In our tests on over 100 crystals, our DFT code's and VASP's mean charges of an element differed by 0.01 e in the median, and by about 0.3 e at most, in perchlorates, where our DFT code's match a calculation with all the electrons."}, "notes": ["A Bader charge is not an oxidation state: in a salt it's usually smaller, and in an alloy it also counts how the atoms share the space.", "Our own script averages the atoms' charges, and gives any maximum of the density on a bond between two like atoms of a non-metal or metalloid to those atoms.", "The values leave out spin–orbit coupling.", "The remaining notes are on the crystal's structure and ground state.", "Few compounds of Pa have been made, so a missing competing phase is likelier than usual.", "The gap in r²SCAN is typically 20 to 30% too narrow, by our tests.", "With spin–orbit coupling a gap in r²SCAN is usually too narrow, so it needn't be nearer the real one than the gap without."], "values": {"mean_charges_e": {"La": 1.85, "Pa": 2.45, "N": -1.56, "Te": -1.18}, "mean_basin_volumes_Å3": {"La": 20.4, "Pa": 19.1, "N": 13.4, "Te": 39.5}}, "structure": {"cell": {"a": 4.026, "c": 13.046}, "sites": [["La", "2a", 0, 0, 0], ["Pa", "2a", 0, 0, 0.3239], ["N", "4b", 0, 0.5, 0.3941], ["Te", "2a", 0, 0, 0.6626]], "relaxed_in": "r²SCAN", "starting_structure": "a calculated one from the Alexandria database"}, "ground_state": {"method": "r²SCAN", "program": "our DFT code", "energy_above_hull_meV_per_atom": 0, "magnetic_order": "none"}, "run_times": {"this_property": ["Our DFT code, r²SCAN single point with Bader charges (5 atoms, 400 k-points): 22 s on 4 vCPUs (Intel Xeon)."]}}